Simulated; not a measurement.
{"formula": "Cu6Fe2SnS8", "space_group": "P-4m2", "property": "phonon spectrum", "method": {"name": "harmonic phonons by finite displacements in r²SCAN", "program": "The DFT code for the forces and phonopy 4.13 for the interpolation, with our own scripts for the force constants and sums", "known_error": "In our tests of r²SCAN on magnetic insulators, mostly with a U, the highest optical frequency at Γ, without any longitudinal shift, was typically 1% from the measured one and at worst 35% (17 crystals), and the entropy, which lacks the spins' part, up to 22% too low (4)."}, "notes": ["The force constants are from frozen waves at 6 distinct wavevectors, on a superlattice that is at least 10 Å across.", "The sums over the modes are given whether or not the crystal survives to each temperature, and leave out anharmonicity, thermal expansion and the spins' part.", "The forces are those of its calculated ferrimagnetic order at 0 K.", "An instability between the calculated wavevectors could be missed, as could a weak one to a uniform strain.", "The Debye temperature is that of a Debye spectrum with the same mean frequency, and can lie far from the usual one, which rests on the sound waves.", "The dispersion's lines are in the reciprocal axes of the conventional cell, and run from Γ up to the wave that doubles the primitive cell. A point with * is interpolated, which is least sure for the lowest branches, and can make a real mode imaginary. Without the LO–TO splitting, its longitudinal modes may be too low at ζ = 0, and any interpolated point is less sure.", "The values leave out spin–orbit coupling.", "The remaining notes are on the crystal's structure and ground state.", "r²SCAN can choose the wrong magnetic order, or give one to a crystal that really has none."], "caution": "Some of these results are doubtful; see the notes after them.", "values": {"has_imaginary_modes": false, "highest_frequency_cm-1": 374, "optical_frequencies_at_gamma_cm-1": [57, 69, 69, 78, 87, 88, 88, 89, 89, 91, 91, 94, 96, 105, 136, 136, 138, 142, 158, 158, 161, 171, 171, 220, 229, 240, 240, 249, 274, 284, 289, 290, 290, 293, 293, 298, 305, 305, 305, 311, 330, 337, 337, 352, 352, 354, 354, 374], "frequencies_at_zone_boundary_cm-1": {"X": [40, 46, 55, 60, 72, 79, 84, 84, 89, 89, 92, 92, 93, 93, 96, 102, 109, 110, 138, 138, 146, 153, 158, 162, 169, 173, 222, 227, 240, 245, 252, 274, 284, 285, 286, 291, 293, 294, 295, 304, 304, 304, 315, 320, 337, 346, 348, 354, 355, 368, 371], "Z": [57, 57, 59, 60, 60, 70, 70, 70, 80, 80, 81, 86, 88, 100, 100, 104, 111, 135, 135, 145, 151, 160, 160, 173, 173, 182, 185, 233, 237, 239, 239, 278, 278, 280, 281, 290, 299, 301, 301, 302, 313, 313, 321, 333, 337, 337, 351, 353, 353, 354, 365], "M": [57, 63, 66, 66, 72, 79, 79, 80, 91, 94, 94, 95, 100, 100, 100, 104, 121, 125, 125, 136, 137, 151, 151, 163, 173, 173, 225, 225, 245, 245, 256, 280, 283, 283, 283, 287, 288, 288, 294, 300, 307, 307, 312, 316, 339, 342, 353, 353, 359, 370, 370], "R": [59, 60, 65, 72, 73, 73, 75, 76, 78, 79, 80, 92, 94, 98, 100, 113, 116, 132, 134, 146, 152, 153, 158, 171, 174, 181, 184, 235, 240, 243, 244, 276, 278, 279, 283, 290, 294, 296, 303, 307, 309, 312, 319, 322, 337, 343, 348, 351, 352, 364, 365], "A": [64, 64, 68, 68, 74, 75, 75, 83, 92, 92, 94, 94, 97, 98, 98, 109, 113, 136, 136, 145, 150, 150, 155, 173, 173, 181, 182, 239, 242, 245, 245, 276, 276, 278, 288, 289, 295, 295, 295, 309, 309, 312, 315, 316, 335, 342, 343, 355, 355, 366, 366]}, "dispersion_cm-1": {"(ζ, 0, 0)": {"ζ = 0": [0, 0, 0, 57, 69, 69, 78, 87, 88, 88, 89, 89, 91, 91, 93, 96, 105, 136, 136, 138, 142, 158, 158, 161, 171, 171, 220, 229, 240, 240, 249, 274, 284, 289, 291, 291, 293, 293, 299, 305, 305, 305, 311, 330, 337, 337, 352, 352, 354, 354, 374], "ζ = 1/4*": [23, 31, 55, 57, 69, 74, 79, 82, 88, 88, 89, 91, 91, 94, 95, 100, 105, 127, 137, 138, 144, 156, 158, 162, 170, 172, 221, 228, 240, 242, 251, 274, 284, 286, 289, 291, 293, 294, 296, 304, 305, 305, 314, 323, 337, 345, 348, 353, 354, 361, 373], "ζ = 1/2": [40, 46, 55, 60, 72, 79, 84, 84, 89, 89, 92, 92, 93, 93, 96, 102, 109, 110, 138, 138, 146, 153, 158, 162, 169, 173, 222, 227, 240, 245, 252, 274, 284, 285, 286, 291, 293, 294, 295, 304, 304, 304, 315, 320, 337, 346, 348, 354, 355, 368, 371]}, "(ζ, ζ, 0)": {"ζ = 0": [0, 0, 0, 57, 69, 69, 78, 87, 88, 88, 89, 89, 91, 91, 93, 96, 105, 136, 136, 138, 142, 158, 158, 161, 171, 171, 220, 229, 240, 240, 249, 274, 284, 289, 291, 291, 293, 293, 299, 305, 305, 305, 311, 330, 337, 337, 352, 352, 354, 354, 374], "ζ = 1/4*": [40, 44, 64, 68, 71, 72, 79, 84, 84, 86, 91, 93, 95, 96, 97, 100, 104, 129, 131, 138, 144, 154, 156, 162, 171, 172, 222, 227, 242, 242, 252, 275, 284, 285, 288, 289, 290, 294, 295, 302, 305, 307, 314, 319, 338, 345, 350, 353, 357, 364, 372], "ζ = 1/2": [57, 63, 66, 66, 72, 79, 79, 80, 91, 94, 94, 95, 100, 100, 100, 104, 121, 125, 125, 136, 137, 151, 151, 163, 173, 173, 225, 225, 245, 245, 256, 280, 283, 283, 283, 287, 288, 288, 294, 300, 307, 307, 312, 316, 339, 342, 353, 353, 359, 370, 370]}, "(0, 0, ζ)": {"ζ = 0": [0, 0, 0, 57, 69, 69, 78, 87, 88, 88, 89, 89, 91, 91, 93, 96, 105, 136, 136, 138, 142, 158, 158, 161, 171, 171, 220, 229, 240, 240, 249, 274, 284, 289, 291, 291, 293, 293, 299, 305, 305, 305, 311, 330, 337, 337, 352, 352, 354, 354, 374], "ζ = 1/4*": [41, 41, 58, 64, 64, 70, 77, 77, 81, 83, 87, 87, 89, 90, 95, 95, 110, 136, 136, 138, 154, 157, 159, 159, 172, 172, 216, 224, 239, 239, 245, 276, 281, 281, 283, 291, 299, 299, 299, 307, 309, 309, 310, 333, 337, 337, 350, 354, 354, 358, 367], "ζ = 1/2": [57, 57, 59, 60, 60, 70, 70, 70, 80, 80, 81, 86, 88, 100, 100, 104, 111, 135, 135, 145, 151, 160, 160, 173, 173, 182, 185, 233, 237, 239, 239, 278, 278, 280, 281, 290, 299, 301, 301, 302, 313, 313, 321, 333, 337, 337, 351, 353, 353, 354, 365]}}, "density_of_states": {"bin_width_cm-1": 20, "percent_of_modes": [0, 1, 3, 10, 15, 5, 4, 8, 6, 0, 1, 3, 5, 3, 12, 9, 3, 8, 4]}, "mean_frequency_cm-1": 201, "mean_frequency_by_element_cm-1": {"Cu": 120, "Fe": 205, "Sn": 142, "S": 268}, "debye_temperature_of_the_mean_frequency_K": 386, "widest_gap_cm-1": 18, "branch_groups": [{"branches": 31, "range_cm-1": [0, 256], "kinetic_energy_percent": {"Cu": 54, "S": 25, "Fe": 13}}, {"branches": 20, "range_cm-1": [274, 374], "kinetic_energy_percent": {"S": 82}}], "zero_point_energy_meV_per_atom": 37.4, "vibrational_free_energy_meV_per_atom": {"50 K": 37, "100 K": 33, "200 K": 16, "298 K": -12, "600 K": -137, "1000 K": -363}, "vibrational_entropy_J_per_K_mol_atoms": {"50 K": 3.5, "100 K": 10.5, "200 K": 22.4, "298 K": 31.1, "600 K": 47.7, "1000 K": 60.2}, "isochoric_heat_capacity_J_per_K_mol_atoms": {"50 K": 6.7, "100 K": 13.6, "200 K": 20.5, "298 K": 22.7, "600 K": 24.3, "1000 K": 24.7}, "isochoric_specific_heat_at_298_K_J_per_g_K": 0.444, "mean_on_site_force_constant_N_per_m": {"Cu": 68, "Fe": 167, "Sn": 212, "S": 150}, "rms_displacement_along_one_axis_at_298_K_Å": {"Cu": 0.119, "Fe": 0.088, "Sn": 0.091, "S": 0.094}, "rms_displacement_along_one_axis_at_0_K_Å": {"Cu": 0.052, "Fe": 0.044, "Sn": 0.038, "S": 0.05}, "rms_displacement_by_axis_at_298_K_Å": {"Cu": {"c": 0.122, "perpendicular to c": 0.118}, "Fe": {"c": 0.074, "perpendicular to c": 0.094}, "Sn": {"c": 0.093, "perpendicular to c": 0.09}, "S": {"c": 0.092, "perpendicular to c": 0.095}}}, "structure": {"cell": {"a": 7.555, "c": 5.341}, "sites": [["Cu", "2g", 0, 0.5, 0.5035], ["Cu", "4h", 0.2515, 0.2515, 0], ["Fe", "1a", 0, 0, 0], ["Fe", "1d", 0, 0, 0.5], ["Sn", "1c", 0.5, 0.5, 0.5], ["S", "4j", 0.2427, 0, 0.251], ["S", "4k", 0.2358, 0.5, 0.242]], "relaxed_in": "r²SCAN", "starting_structure": "a measured one from the Crystallography Open Database"}, "ground_state": {"method": "r²SCAN", "program": "dft", "energy_above_hull_meV_per_atom": 9, "magnetic_order": "ferrimagnetic"}, "notes_on_the_results": {"notes": ["With so small a gap the electrons are smeared by 0.15 eV, as a metal's are, which can put some of them across it.", "The band gap in r²SCAN is too small for Born charges, so the LO–TO splitting is left out near Γ, and the top of each band of modes may be too low. So may the highest frequency, and any gap between the bands may be too wide or not be real.", "The zone's boundary is listed only where a wave doubles the cell. The softest mode there has 55% of its kinetic energy on Cu, 27% on S and 18% on Fe, and moves the atoms mostly perpendicular to c. Cu moves furthest.", "The remaining notes are on the crystal's structure and ground state.", "Calculated moments can open a gap as narrow as this crystal's in one that is really a metal, as r²SCAN's do in TaSe₂, though a real gap may also be wider."]}, "run_times": {"this_property": ["r²SCAN single point, 74 runs (spin-polarised): from 42 s (17 atoms, 384 k-points) to 6.7 min (34 atoms, 192 k-points) on 16 vCPUs, summing to 5.0 h.", "phonopy, phonon spectrum and thermal properties from given force constants (17 atoms): 2 s on 4 vCPUs (Intel Xeon).", "phonopy, phonon density of states from given force constants (17 atoms): 2 s on 4 vCPUs (Intel Xeon).", "phonopy, phonon dispersion from given force constants (17 atoms): 1 s on 4 vCPUs (Intel Xeon).", "Together these used 79 vCPU-hours."]}}